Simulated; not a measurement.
{"formula": "Fr2NiI5", "space_group": "I4mm", "property": "refractive index and optical absorption", "method": {"name": "r²SCAN+U+rVV10 by independent particles, moved to HSE06's gap, without excitons, local fields, phonons or spin–orbit coupling", "program": "dft", "known_error": "In our test on PbTe, whose gap spin–orbit coupling nearly closes, this method falsely made it a solar cell of 28% efficiency."}, "notes": ["Spin–orbit coupling, which is left out, may change the gap and this spectrum.", "HSE06 can hold up moments and open a false gap in a compound that is really a metal, as many with one d electron or a mixed valence are.", "The onsets share the error of HSE06's gap. In our tests on 44 magnetic insulators of 3d metals, HSE06 missed the measured gap, mostly an edge of absorption, by 0.7 eV on average, and was usually too wide.", "Coordinates of k are in the reciprocal axes of the conventional cell.", "The remaining notes are on the crystal's structure and ground state.", "Nearly all the compounds of Fr from which the hull is built are copies of like elements' compounds, so a missing competing phase is likelier than usual.", "In our tests on five chlorides and bromides, the gap in r²SCAN with a U was up to 1.5 eV too narrow.", "With spin–orbit coupling a gap in r²SCAN+U+rVV10 is usually too narrow, so it needn't be nearer the real one than the gap without.", "r²SCAN+U+rVV10 can choose the wrong magnetic order, or give one to a crystal that really has none."], "caution": "Some of these results are doubtful; see the notes after them.", "values": {"refractive_index_at_long_wavelengths": 3.11, "electronic_permittivity": 9.65, "refractive_index_at_589_nm": 2.21, "refractive_index_at_589_nm_by_polarisation": {"across c": 2.36, "along c": 1.88}, "birefringence_at_long_wavelengths": 0.976, "birefringence_at_589_nm": 0.479, "abbe_number": null, "onset_of_direct_absorption_at_1_per_μm_eV": 0.55, "onset_above_band_gap_eV": 0.12, "onset_of_direct_absorption_at_10_per_μm_eV": 0.73, "direct_absorption_at_589_nm_per_μm": 8.7, "efficiency_of_an_ideal_solar_cell_0.5_μm_thick_by_direct_absorption_percent": 10.6}, "structure": {"cell": {"a": 8.192, "c": 10.856}, "sites": [["Fr", "4b", 0, 0.5, 0], ["Ni", "2a", 0, 0, 0.2109], ["I", "2a", 0, 0, 0.9649], ["I", "8c", 0.2249, 0.2249, 0.251]], "relaxed_in": "r²SCAN+U+rVV10 (U = 2.4 eV on Ni)", "starting_structure": "a guess, made by putting other elements into another crystal's structure, with its cell estimated from like compounds, by learned potentials and a fit to DFT's volumes"}, "ground_state": {"method": "r²SCAN+U+rVV10", "program": "dft", "energy_above_hull_meV_per_atom": 90, "magnetic_order": "ferromagnetic"}, "notes_on_the_results": {"notes": ["Spin–orbit coupling takes much of r²SCAN+U+rVV10's gap, so this spectrum, which lacks it, may be far from the real one.", "Every transition is moved up by 0.28 eV, which makes the least direct gap 0.55 eV, as in HSE06. The band gap in HSE06 is 0.43 eV, and without phonons nothing is absorbed between the two.", "The transition across r²SCAN+U+rVV10's least direct gap, at the zone-boundary point k = (0.5, 0.5, 0), is weak: its Kane energy 2|p|²/m is 0.28 eV, as a mean over polarisations (0.41 across c and 0.00 along c). No transition at that point up to 3.0 eV higher has a mean Kane energy of 1 eV.", "Some polarisation reaches 1 per μm at 0.55 eV, and at 0.66 eV all of them do, a spread of 0.11 eV. By axis, it is first reached at 0.55 eV across c and 0.66 eV along c.", "Up to 8 eV, the mean ε₂, smoothed by 0.1 eV, has 5 peaks, of which the lowest in energy and the most prominent are 14 at 0.8 eV, 2.3 at 2.3 eV, 1.0 at 4.1 eV and 6.7 at 7.3 eV.", "Light of 589 nm lies above the direct gap, so the index there is the real part of a complex one, which we haven't tested and which can change fast with the wavelength. The mean index doesn't rise from 656 nm to 486, where it is 1.78 and 1.71, so it has no Abbe number.", "Sunlight (AM1.5G) offers 66.8 mA/cm² above the band gap of 0.43 eV, of which a film 500 nm thick on a mirror, with no reflection at its front, absorbs 64.5 by direct transitions. With only the radiative loss of a perfect absorber with that gap, a film's efficiency would be 10.6%. That is as uncertain as the absorption near the edge.", "The shift exceeds the gap that it corrects, so the strength of the absorption near the edge is uncertain. Where that absorption is strong, the index is uncertain too, even at long wavelengths. In a magnet one shift for all transitions is crude, and those within an ion's own shell, which colour many such crystals, are missing. If p, d or f levels of I form a band edge, spin–orbit coupling mixes them, which can brighten a weak or forbidden transition, though not one that parity forbids, and can shrink the spread between polarisations."]}, "run_times": {"this_property": ["HSE06 single point with band energies, 3 runs (8 atoms, 3×3×3 k-mesh, spin-polarised): from 49 s (bands at 4 k-points) to 59 s (bands at 7 k-points) on 32 vCPUs (Intel Xeon), summing to 2.8 min.", "PBEsol+U single point, 2 runs (8 atoms, 2×2×2 k-mesh, spin-polarised): 20 to 25 s each on 4 vCPUs (Intel Xeon).", "PBEsol+U search for the lowest filling of the orbitals (8 atoms, 2×2×2 k-mesh, spin-polarised, light settings): 38 s on 4 vCPUs (Intel Xeon).", "r²SCAN+U+rVV10 single point with independent-particle optics, 2 runs (8 atoms, 256 k-points, spin-polarised): 96 s (1 k-point for the optics, 18 empty bands) and 11 min (65 empty bands, k·p interpolation between the k-points) on 16 vCPUs (Intel Xeon).", "Together these used 4.9 vCPU-hours."]}}